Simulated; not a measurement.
{"formula": "Cu(BF4)F", "space_group": "C2/c", "property": "band gap and magnetic moments under pressure", "method": {"name": "r²SCAN, from cells of slightly less and more volume with the shape and atoms relaxed, at 0 K", "program": "dft", "known_error": "In our tests of r²SCAN on nine mostly stiff crystals without moments, the gap's dE/d ln V was on average 1.0 eV from the measured one and its dE/dP 7 meV per GPa, though a soft crystal's error per GPa can be many times that, and those tests say nothing of a magnet's slopes."}, "notes": ["The remaining notes are on the crystal's structure and ground state.", "r²SCAN can choose the wrong magnetic order, or give one to a crystal that really has none."], "caution": "Some of these results are doubtful; see the notes after them.", "values": {"gap_slope_with_pressure_meV_per_GPa": -32.8, "gap_slope_with_log_volume_eV": 0.71, "least_direct_gap_slope_with_log_volume_eV": 0.75, "log_moment_slope_with_log_volume": 0.02, "hydrostatic_bulk_modulus_GPa": 21.8}, "structure": {"cell": {"a": 6.926, "b": 7.978, "c": 6.825, "beta": 114.98}, "sites": [["Cu", "4a", 0, 0, 0], ["B", "4e", 0, 0.3346, 0.25], ["F", "4e", 0, 0.9131, 0.25], ["F", "8f", 0.0899, 0.2307, 0.1419], ["F", "8f", 0.1593, 0.4329, 0.4001]], "relaxed_in": "r²SCAN", "starting_structure": "a calculated one from the Alexandria database"}, "ground_state": {"method": "r²SCAN", "program": "dft", "energy_above_hull_meV_per_atom": 0, "band_gap_eV": 1.63, "magnetic_order": "antiferromagnetic"}, "notes_on_the_results": {"notes": ["With 2% less and more volume (steps of 0.02 in ln V), and the shape and atoms relaxed, in the same magnetic order, the pressure changes by +0.48 and −0.39 GPa, which is a bulk modulus of 21.8 GPa. Each 1% of volume changes a by 0.36%, b by 0.54% and c by 0.18%, and the angles too.", "The r²SCAN gap changes by −13 meV when squeezed and by +16 meV when stretched, so dE/d ln V is 0.71 eV and dE/dP is −32.8 meV per GPa.", "The least direct gap changes by −13 meV when squeezed and by +17 meV when stretched, so its dE/d ln V is 0.75 eV and its dE/dP is −34.3 meV per GPa.", "The integral of the spin density's size, which is 0.14 μB per atom, changes by −0.02% when squeezed and by +0.05% when stretched, so d ln m/d ln V is 0.02.", "A slope of under 1 eV in the volume is within the method's error, so even its sign is unsure.", "The remaining notes are on the crystal's structure and ground state.", "Learned potentials relaxed some other structures of this formula and put them higher, and DFT didn't calculate them, so one may still be lower.", "Without a U, the gap in r²SCAN of a compound with moments on an open d shell can be several times too narrow."]}, "run_times": {"this_property": ["r²SCAN relaxation in a fixed cell, 9 runs (14 atoms, 245 k-points, spin-polarised): from 28 s (2 steps) to 75 s (5 steps) on 16 vCPUs (AMD EPYC), summing to 6.8 min.", "r²SCAN single point with band energies, 3 runs (14 atoms, 245 k-points, spin-polarised): from 19 s (bands at 72 k-points) to 32 s (bands at 98 k-points) on 16 vCPUs (AMD EPYC), summing to 76 s.", "Together these used 2.2 vCPU-hours."]}}